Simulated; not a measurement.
{"formula": "Li4Ba2TlBi3", "space_group": "P-4m2", "property": "electric field gradients and quadrupole couplings", "method": {"name": "r²SCAN+rVV10", "program": "dft", "known_error": "These runs use the DFT code's usual PAW data, as the ground state did."}, "notes": ["Spin–orbit coupling is left out, which can move the gradients at and beside Tl and Bi. In our tests it moved some heavy elements' by next to nothing, and Bi's in Bi₂Se₃ by over half.", "The gradients are those of the magnetic state, whose order, uneven filling of the orbitals or slight distortion can give a site a gradient or an asymmetry that the structure's symmetry forbids. Where it makes a site's atoms differ, the largest is given. An NQR line leaves out the hyperfine field of that order, which would split it."], "caution": "Some of these results are doubtful; see the notes after them.", "values": {"sites": {"Li1": {"Vzz_1e21_V_per_m2": 0.02}, "Li2": {"Vzz_1e21_V_per_m2": 0.03}, "Li3": {"Vzz_1e21_V_per_m2": 0.11, "asymmetry": 0.5, "isotope": "7Li", "quadrupole_coupling_size_MHz": 0.104, "highest_NQR_line_MHz": 0.054}, "Ba": {"Vzz_1e21_V_per_m2": 5.92, "asymmetry": 0.18, "isotope": "137Ba", "quadrupole_coupling_size_MHz": 33.8, "highest_NQR_line_MHz": 17.0}, "Tl": {"Vzz_1e21_V_per_m2": null}, "Bi1": {"Vzz_1e21_V_per_m2": -44.0, "asymmetry": 0.0, "Vzz_axis": "along c", "isotope": "209Bi", "quadrupole_coupling_size_MHz": 449, "highest_NQR_line_MHz": 74.8}, "Bi2": {"Vzz_1e21_V_per_m2": -7.57, "asymmetry": 0.36, "Vzz_axis": "at right angles to c", "isotope": "209Bi", "quadrupole_coupling_size_MHz": 77.2, "highest_NQR_line_MHz": 12.7}}}, "structure": {"cell": {"a": 4.901, "c": 11.609}, "sites": [["Li", "1a", 0, 0, 0], ["Li", "1b", 0.5, 0.5, 0], ["Li", "2g", 0, 0.5, 0.3682], ["Ba", "2g", 0, 0.5, 0.7648], ["Tl", "1c", 0.5, 0.5, 0.5], ["Bi", "1d", 0, 0, 0.5], ["Bi", "2g", 0, 0.5, 0.132]], "relaxed_in": "r²SCAN+rVV10", "starting_structure": "a calculated one from the Alexandria database"}, "ground_state": {"method": "r²SCAN+rVV10", "program": "dft", "energy_above_hull_meV_per_atom": 49, "magnetic_order": "ferromagnetic", "kind_of_order_is_decided_in_this_method": false}, "notes_on_the_results": {"notes": ["The gradients are for atoms at rest. Vzz is the tensor's principal value of largest size. A coupling is the size of eQVzz/h, for the isotope's tabulated quadrupole moment Q (Stone, IAEA, INDC(NDS)-0833, 2021, and for Bi arXiv:2503.19488). A site's number counts its element's sites in the structure's order.", "In 10²¹ V/m², Vzz comes out as −3.4 (asymmetry 0.00) at Tl. That isn't given as a value, since it changes much with the k-points.", "By Löwdin's projections in the DFT code, Bi1's p orbital along the axis of Vzz holds 1.45 electrons, and the two across it 1.18 each on average; Bi2's p orbital along the axis of Vzz holds 1.42 electrons, and the two across it 1.41 each on average. These counts move charge from anions to cations, so they compare only between sites with like neighbours, and to about 0.03 electron. In our tests such counts followed large changes of a gradient, but not always those of about 10%.", "At Li1, Li2, Li3 and Ba, a coarser mesh of k-points may change the gradient by up to a quarter, or by 0.04 × 10²¹ V/m² where it is small.", "At Li1 the asymmetry comes out as 0.00, and 7Li's coupling and highest NQR line as 0.018 and 0.009 MHz. Only Vzz is given as a value, and it shows only that the gradient is near zero, since in a metal so small a one may be mostly the k-mesh's noise.", "At Li2 the asymmetry comes out as 0.00, and 7Li's coupling and highest NQR line as 0.027 and 0.013 MHz. Only Vzz is given as a value, and it shows only that the gradient is near zero, since in a metal so small a one may be mostly the k-mesh's noise.", "The remaining notes are on the crystal's structure and ground state.", "The magnetic order is undecided, since no order with opposed spins was tried. DFT often gives a metal weak moments that the real one lacks, so this one's may not be real."]}, "run_times": {"this_property": ["r²SCAN+rVV10 single point with electric field gradients (10 atoms, 1,440 k-points, spin-polarised): 2.8 min on 4 vCPUs (Intel Xeon).", "r²SCAN+rVV10 single point with electric field gradients on a coarser k-mesh as a check (10 atoms, 648 k-points, spin-polarised): 80 s on 4 vCPUs (Intel Xeon).", "r²SCAN+rVV10 single point, 2 runs (10 atoms, 294 k-points, spin-polarised): 62 to 64 s each on 16 vCPUs (Intel Xeon).", "Together these used 50 vCPU-minutes."]}}